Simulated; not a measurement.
{"formula": "Ni5AlP2", "space_group": "Immm", "property": "optical response and colour of a metal", "method": {"name": "r²SCAN", "program": "dft", "known_error": "In our tests on 21 metals, its reflectance near 633 nm missed the measured one by 4 percentage points in the median, but by 19 to 28 in copper, TiN and AuAl₂, and in an earlier test by 38 in VN."}, "notes": ["The spectrum is that of independent particles, without local fields or spin–orbit coupling. The free electrons' damping isn't calculated, but taken as 0.1 eV. The transitions between bands are smeared by 0.1 eV, and their lifetimes, which would smooth peaks and dips, are left out.", "A reflectance is a flat surface's at normal incidence, and the colour is that of its mirror reflection in daylight. They and ε are means over polarisations. The film is free-standing and has that mean ε, and the sunlight is AM1.5G. The sphere is far smaller than the wavelength, and a value for a range is a mean over photon energy.", "The lowest plasmon is taken as the first energy at which ε₁ rises through zero with an ε₂ under 2, or under 5 if that zero is sharp. The strongest peak of energy loss can lie far higher. Over 8 eV ε₁ often grazes zero, so the plasmon can be many eV wide, and another zero could have counted. Its energy hasn't been tested against measurement."], "values": {"unscreened_plasma_energy_of_free_electrons_eV": 4.64, "least_unscreened_plasma_energy_over_polarisations_eV": 3.75, "polarisation_of_plasmon_and_onset": "along a", "lowest_plasmon_eV": 20.32, "interband_onset_eV": null, "reflectance_percent": {"450 nm": 43, "550 nm": 53, "633 nm": 58, "650 nm": 60}, "permittivity_at_633_nm": {"ε1": -5.9, "ε2": 12}, "interband_ε2": {"0.5 eV": 73, "0.75 eV": 45, "1 eV": 37, "1.25 eV": 27, "1.5 eV": 20, "2 eV": 11, "3 eV": 8.7, "5 eV": 8.3}, "plasmonic_quality_−ε1/ε2_at_633_nm": 0.5, "colour_CIELAB": {"L*": 78, "a*": 1, "b*": 10, "C*": 10}, "sunlight_absorbed_by_an_opaque_piece_percent": 38, "daylight_through_a_10_nm_film_percent": 37, "width_of_hyperbolic_range_eV": 0.0, "absorption_of_a_small_sphere_in_water_um2_per_um3": {"400 to 700 nm": 23, "700 to 1350 nm": 5.0}, "mean_interband_ε2_from_800_to_2500_nm": 38}, "structure": {"cell": {"a": 3.505, "b": 5.044, "c": 10.618}, "sites": [["Ni", "2a", 0, 0, 0], ["Ni", "8l", 0, 0.2522, 0.3722], ["Al", "2d", 0.5, 0, 0.5], ["P", "4i", 0, 0, 0.2051]], "relaxed_in": "r²SCAN", "starting_structure": "a calculated one from the Alexandria database"}, "ground_state": {"method": "r²SCAN", "program": "dft", "energy_above_hull_meV_per_atom": 82, "magnetic_order": "none"}, "notes_on_the_results": {"notes": ["The free electrons' plasma energy is 4.64 eV (5.5 along a, 3.8 along b and 4.5 along c). The plasmon is given for light polarised along a, where the crystal conducts best. That polarisation's ε₁ first rises through zero at 3.31 eV, but with an ε₂ of 8.3 that is too damped to count as a plasmon. The lowest zero that is sharp, or has little loss, is the plasmon at 20.32 eV.", "For light polarised along a, the ε₂ of the transitions between bands is already over 1 at 0.3 eV, the lowest energy that is looked at, so no onset is given. A clear window, in which it stays under 1 just above the plasmon, is looked for only where the plasmon lies under 5 eV.", "At 633 nm, by axis, ε is −4.8 + 12i along a, 0.33 + 13i along b and −13 + 10i along c. Depending on the polarisation, it reflects 55% along a, 46% along b and 74% along c, a contrast of 27 points by the unrounded values.", "The absorption of a small sphere of it in water has no strong, clear peak between 0.5 and 5 eV, but rises to 48 μm² per μm³ by 5 eV. The sphere's plasmon needs ε₁ near −3.5 and a small ε₂.", "From 1.94 eV to 3.30 eV, ε₁ is negative for one polarisation and positive for another, and that is the widest of several such stretches. But to count as hyperbolic it has to be larger in size than ε₂ in both, and no such range is 0.05 eV wide. Within that stretch it comes nearest at 2.91 eV, where ε is −1.3 + 11i along a, 1.4 + 9.1i along b and −1.2 + 7.8i along c."]}, "run_times": {"this_property": ["r²SCAN single point with independent-particle optics (8 atoms, 576 k-points, 109 bands, k·p interpolation between the k-points): 2.9 min on 4 vCPUs (Intel Xeon)."]}}